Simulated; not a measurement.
{"subject": "a clean grain boundary", "material": "Rh (fcc)", "boundary": "Σ13 (431)[-111] symmetric tilt boundary", "method": "Plane-wave PAW DFT in our DFT code, at 0 K, without vibrations or spin–orbit coupling. The cell is a periodic bicrystal of 64 atoms, with two equivalent boundaries about 12 Å apart. r²SCAN relaxed its atoms (to 0.01 eV/Å, from a shaken start in place of the program's test for saddles) and its third vector, with the other two held at r²SCAN's bulk lattice. The boundary's energy is the bicrystal's excess over the perfect crystal, on the same k-points in the plane. The work of separation is the energy to part one boundary into two faces in the same repeat, so it has no plastic work and no larger reconstruction. The faces are as the cut leaves them, and may keep part of the boundary. r²SCAN relaxed the faces on a coarser mesh, and their energy is on the bicrystal's. The values in PBEsol and RPBE are single points on r²SCAN's structures, scaled evenly to each method's own bulk volume. The bicrystal's mesh has 84 k-points, a Gaussian smearing of 0.15 eV is extrapolated to none, and the smooth cutoff's middle is 450 eV in r²SCAN, 450 eV in PBEsol and 450 eV in RPBE. The search for lower electronic states was on for these energies.", "search": "Potentials only proposed the structures. 781 trials, many with annealing, varied the grains' slide and the boundary's number of atoms, in repeats of up to 2 coincidence cells. Most ran on the learned potential NEP89, and the learned potential PET-MAD ranked the best. The first two searches, which were independent, ended on the same energy. r²SCAN relaxed 4 candidates, and this is the lowest that ended soundly, or the simplest within 0.003 J/m² plus 0.7% of it. The cut is the weakest that the potential found among 59 flat and wavy ones.", "lab_check": "This sort missed its lab check, of clean boundaries in metals. The median of three of our higher-energy boundaries stood for a polycrystal. The energies were measured hot, and ours are at 0 K. Works of separation are unchecked.", "our_tests": "These are of samples from all our crystals. Of 62 boundaries searched again, about three times as long and from other seeds, 4 fell by 3 to 5% in energy and no other by over 1%. In 30, grains 1.7 times as thick changed the energy by 1.3% on average (at most 6.5%), and the excess volume by 0.03 Å (10% of its mean). Relaxing 13 again, with no symmetry and the program's own tolerances and test for saddles, left 12 within 0.5%, while one grain of the other transformed. On six, VASP's r²SCAN was within 3% of our DFT code's in the work of separation, and in the energy within 4%, or 0.003 J/m² for a twin of 0.02.", "doubts": ["Some of these results are doubtful; see the notes after them."], "geometry": {"relation": "The upper grain is the lower one turned by 180° about the boundary's normal.", "disorientation_deg": 27.8, "lower_grain's_directions": {"x": "[-111]", "y": "[2-57]"}, "r²SCAN_lattice_constants_A": [3.801, 3.801, 3.801], "in_series": ["symmetric tilt about [-111], at 27.8° (the tilt angle, which is 0° on (110))"]}, "boundary_energy_J_m2": {"r²SCAN": 1.578, "PBEsol": 1.766, "RPBE": 1.433}, "work_of_separation_J_m2": {"r²SCAN": 3.79, "PBEsol": 4.09, "RPBE": 2.93}, "agreement": "The methods agree on the sign of the boundary's energy, and span 21% of r²SCAN's value. The methods agree on the sign of the work of separation, and span 31% of r²SCAN's value.", "r²SCAN_form": {"about": "A bond joins atoms within 3.24 Å. An atom is disturbed if its nearest shells, of twelve or more atoms, lie, as a root mean square, over a tenth of the shortest bond from their places in either grain. A hole's radius is the distance from its middle to the nearest nucleus. Counts are for one boundary.", "excess_volume_A3_per_A2": 0.29, "repeat_in_coincidence_cells": 1, "repeat's_area_A2": 36.8, "the_boundary's_plane_is": "a glide plane", "disturbed_atoms_per_nm2": 38.0, "net_bonds_missing_per_nm2": 21.7, "bonds_cut_in_separation_per_nm2": 38.0, "shortest_distances_A": {"bicrystal": {"Rh–Rh": 2.48}, "bulk": {"Rh–Rh": 2.69}}, "roomiest_hole's_radius_A": {"bicrystal": 2.19, "bulk": 1.9}}, "r²SCAN_sites": {"about": "The 7 most disturbed of the boundary's unlike sites, and then the bulk's.", "columns": ["element", "height_over_the_boundary_A", "in_each_repeat", "bonds", "shortest_bond_A", "mean_bond_A", "voronoi_volume_A3", "bader_charge_e"], "rows": [["Rh", 0.52, 2, 9, 2.48, 2.57, 13.9, -0.02], ["Rh", 0.73, 2, 11, 2.48, 2.73, 14.6, 0.0], ["Rh", 1.01, 2, 10, 2.5, 2.7, 15.4, 0.0], ["Rh", 1.44, 2, 11, 2.52, 2.71, 14.9, 0.0], ["Rh", 1.82, 2, 12, 2.6, 2.73, 14.5, -0.02], ["Rh", 2.59, 2, 11, 2.57, 2.67, 14.3, 0.0], ["Rh", 2.19, 2, 12, 2.6, 2.72, 14.1, 0.01], ["Rh", "bulk", null, 12, 2.69, 2.69, 13.7, 0.0]]}, "r²SCAN_other_forms": [{"repeat_in_coincidence_cells": 1, "boundary_energy_J_m2": 1.586, "excess_volume_A3_per_A2": 0.35}, {"repeat_in_coincidence_cells": 1, "boundary_energy_J_m2": 1.605, "excess_volume_A3_per_A2": 0.32}], "r²SCAN_structure": {"about": "The relaxed bicrystal, in Cartesian Å. One boundary lies at z = 12.21, and the other at about 0.", "cell": [[6.583, 0.0, 0.0], [2.194, 5.594, 0.0], [0.0, 0.0, 24.428]], "atoms": ["Rh 7.03 4.57 0.52", "Rh 2.83 0.70 0.73", "Rh 7.20 2.12 1.01", "Rh 4.90 3.47 1.44", "Rh 2.70 5.06 1.82", "Rh 4.96 0.98 2.19", "Rh 2.73 2.48 2.59", "Rh 7.12 3.96 2.98", "Rh 4.94 5.49 3.30", "Rh 0.55 1.39 3.68", "Rh 4.94 2.90 4.06", "Rh 2.75 4.41 4.44", "Rh 4.94 0.32 4.82", "Rh 2.75 1.82 5.18", "Rh 7.13 3.32 5.56", "Rh 4.93 4.84 5.92", "Rh 0.55 0.76 6.30", "Rh 4.94 2.27 6.66", "Rh 2.74 3.77 7.03", "Rh 7.13 5.28 7.40", "Rh 2.74 1.19 7.77", "Rh 7.13 2.69 8.16", "Rh 4.94 4.21 8.53", "Rh 0.55 0.11 8.92", "Rh 4.95 1.64 9.24", "Rh 2.76 3.12 9.63", "Rh 7.11 4.61 10.02", "Rh 2.78 0.53 10.39", "Rh 7.17 2.12 10.78", "Rh 4.87 3.48 11.20", "Rh 2.66 4.90 11.49", "Rh 5.04 1.02 11.70", "Rh 1.75 1.02 12.73", "Rh 5.95 4.90 12.94", "Rh 1.58 3.48 13.23", "Rh 3.88 2.12 13.65", "Rh 6.07 0.53 14.04", "Rh 3.82 4.61 14.41", "Rh 6.05 3.12 14.80", "Rh 1.66 1.64 15.19", "Rh 3.84 0.11 15.51", "Rh 8.23 4.21 15.90", "Rh 3.84 2.69 16.27", "Rh 6.03 1.19 16.65", "Rh 3.84 5.28 17.03", "Rh 6.03 3.77 17.39", "Rh 1.65 2.27 17.77", "Rh 3.84 0.76 18.13", "Rh 8.23 4.84 18.51", "Rh 3.84 3.32 18.87", "Rh 6.04 1.82 19.25", "Rh 1.65 0.32 19.61", "Rh 6.04 4.41 19.99", "Rh 1.64 2.90 20.37", "Rh 3.84 1.39 20.74", "Rh 8.23 5.49 21.13", "Rh 3.83 3.96 21.45", "Rh 6.02 2.48 21.84", "Rh 1.67 0.98 22.24", "Rh 6.00 5.06 22.61", "Rh 1.61 3.47 22.99", "Rh 3.91 2.12 23.41", "Rh 6.12 0.70 23.70", "Rh 3.74 4.57 23.91"]}, "notes_on_the_results": {"doubts": ["With all its atoms free, the cleaved cell's thin grains or its second boundary changed, and r²SCAN's work of separation was 3.78 J/m². So the half of it around that boundary was held, which can leave the work a few per cent high.", "In r²SCAN the cleaved cell is spin-polarised."]}, "run_times": ["search for the boundary's low forms, on the learned potential NEP89 (in LAMMPS) and the learned potential PET-MAD, 2 runs: 304 to 467 s each on 16 vCPUs (AMD EPYC).", "r²SCAN relaxation of the bulk, in our DFT code (1 atoms): 15 s on 16 vCPUs (AMD EPYC).", "r²SCAN relaxation of one form of the boundary, with single points of it and of the perfect crystal, in our DFT code, 3 runs (64 atoms): 220 to 579 s each on 16 vCPUs (AMD EPYC).", "r²SCAN relaxation of one form of the boundary, with single points of it and of the perfect crystal, in our DFT code (130 atoms): 347 s on 32 vCPUs (AMD EPYC).", "r²SCAN single points of the bicrystal and the perfect crystal, in our DFT code, 3 runs (64 atoms): 699 to 938 s each on 16 vCPUs (AMD EPYC).", "search for the weakest cut, on the learned potential PET-MAD, 2 runs (64 atoms): 106 to 129 s each on 16 vCPUs (AMD EPYC).", "r²SCAN relaxation and single point of the cleaved cell, in our DFT code, 3 runs (64 atoms): 3,195 to 3,443 s each on 16 vCPUs (AMD EPYC).", "PBEsol relaxation of the bulk, in our DFT code (1 atoms): 12 s on 16 vCPUs (AMD EPYC).", "PBEsol single points of the bicrystal and the perfect crystal, in our DFT code (64 atoms): 363 s on 16 vCPUs (AMD EPYC).", "PBEsol single point of the cleaved cell, in our DFT code (64 atoms): 752 s on 16 vCPUs (Intel Xeon).", "RPBE relaxation of the bulk, in our DFT code (1 atoms): 13 s on 16 vCPUs (AMD EPYC).", "RPBE single points of the bicrystal and the perfect crystal, in our DFT code (64 atoms): 376 s on 16 vCPUs (AMD EPYC).", "RPBE single point of the cleaved cell, in our DFT code (64 atoms): 838 s on 16 vCPUs (Intel Xeon)."]}